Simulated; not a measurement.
{"formula": "LuFe2", "space_group": "Fd-3m", "property": "relaxed structure and ground state", "method": {"name": "PBEsol", "program": "dft", "in_general": "The crystal is relaxed with density functional theory in a plane-wave PAW code, using PBEsol, a GGA functional, with spin. DFT starts from a learned potential's guess (PET-MAD or PET-OMat) where that lies near the starting structure, and from the starting structure too where the guess goes far. A few collinear magnetic orders are tried wherever a moment survives, and the relaxation keeps the starting symmetry unless such an order lowers it. All this is at 0 K, for perfectly ordered crystals, without zero-point energy, spin–orbit coupling, a Hubbard U or long-range dispersion forces."}, "values": {"volume_Å3_per_atom": 14.32, "density_g_per_cm3": 11.08, "formation_energy_eV_per_atom": -0.161, "band_gap_eV": 0.0, "magnetic_order": "ferromagnetic", "net_spin_moment_μB_per_formula_unit": 2.78, "largest_atomic_spin_moment_μB": 1.63}, "structure": {"origin_choice": 2, "cell": {"a": 7.004}, "sites": [["Lu", "8a", 0.125, 0.125, 0.125], ["Fe", "16d", 0.5, 0.5, 0.5]], "relaxed_in": "PBEsol", "starting_structure": "a calculated one from the Materials Project", "before_relaxation": {"space_group": "Fd-3m", "origin_choice": 2, "cell": {"a": 7.204}, "sites": [["Lu", "8a", 0.125, 0.125, 0.125], ["Fe", "16d", 0.5, 0.5, 0.5]]}}, "notes_on_the_results": {"notes": ["Relaxed LuFe₂: space group Fd-3m, 6 atoms in the primitive cell, 14.32 Å³ per atom, 11.08 g/cm³", "Neighbours: Lu has 12 Fe at 2.90 Å and 4 Lu at 3.03 Å. Fe has 6 Fe at 2.48 Å and 6 Lu at 2.90 Å [icosahedron].", "Formation energy: −0.161 eV per atom, from hcp Lu (space group P6_3/mmc) and hcp Fe (space group P6_3/mmc, antiferromagnetic in PBEsol, unlike the real metal; PBEsol puts this form 37 meV per atom lower than bcc Fe).", "Magnetism: ferromagnetic, with a net moment of 2.78 μB per formula unit (μ₀M = 0.754 T). The moments within atomic spheres, whose radii are about 0.4 of each atom's shortest bond and so grow with it, are Lu −0.21, Fe 1.63 μB.", "This is the lowest state found from 11 collinear starts. On the structure relaxed from parallel spins, rougher runs with fewer k-points give the states these energies in meV per Fe, by the share of Fe–Fe pairs that are opposed: parallel, 0; 1/4 at 2.48 Å and half at 4.29 Å, +83; 1/3 at 2.48 Å and 2/3 at 4.29 Å, +100; 2/3 at 2.48 Å and 2/3 at 4.29 Å (1.1 μB on Fe), +140. With each relaxed and with the full k-points, the best other state lies 81 meV per Fe higher. The list leaves out further states, from +167 up.", "Band gap (PBEsol): none, so it is a metal. The density of states at the Fermi level, averaged over about 0.1 eV, is 0.90 per eV per atom. Its spin polarisation is 30%, in favour of the majority spin."]}, "run_times": {"this_calculation": ["PBEsol single point, 17 runs: from 3 s (6 atoms, 5×5×5 k-mesh, spin-polarised) to 26 s (12 atoms, 500 k-points, spin-polarised) on 4 vCPUs, summing to 3.5 min.", "PBEsol relaxation (6 atoms, 432 k-points, spin-polarised, 6 steps): 12 s on 4 vCPUs (Intel Xeon).", "PBEsol relaxation (12 atoms, 256 k-points, spin-polarised, 4 steps): 14 s on 16 vCPUs (AMD EPYC).", "PBEsol single point (6 atoms, 7×7×7 k-mesh, spin-polarised, light settings): 24 s on 4 vCPUs (Intel Xeon).", "PBEsol single point with band energies (6 atoms, 1,024 k-points, bands at 96 k-points, spin-polarised): 9 s on 4 vCPUs (AMD EPYC).", "Together these used 21 vCPU-minutes."]}}